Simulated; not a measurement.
{"formula": "SrTi2O5", "space_group": "C2", "property": "surface energy and band edges", "of": {"face": "(1 0 0)", "terminations": ["O, with Sr at 0.51 Å beneath it as cut", "O, with TiO at 0.23 Å beneath it as cut"]}, "method": {"name": "r²SCAN on a slab, with HSE06 for the band edges that are marked so", "program": "dft", "known_error": "In our tests on ten faces, ionisation energies were on average 0.4 eV off in HSE06 and 0.8 in r²SCAN, and up to 1.1 and 1.7 too low (MgO), and seven faces' affinities 0.3 and 0.4 eV off on average, and up to 0.9 and 1.2; the surface energy is untested."}, "notes": ["The slab's two sides differ, so its energy and stress are their means, and any pair of numbers is in the order of the terminations.", "The slab is bare and stoichiometric. A learned potential (PET-OMat) chose its cut and starting positions, from which r²SCAN relaxed it, with its middle held. A reconstruction may have been missed.", "The remaining notes are on the crystal's structure and ground state.", "The gap in r²SCAN is typically 20 to 30% too narrow, by our tests."], "caution": "Some of these results are doubtful; see the notes after them.", "values": {"mean_surface_energy_J_per_m2": 0.89, "ionisation_energy_eV": [6.69, 6.33], "electron_affinity_eV": [4.24, 3.88], "ionisation_energy_hse06_eV": [7.44, 7.0], "electron_affinity_hse06_eV": [3.89, 3.45], "mean_tensile_surface_stress_averaged_over_directions_N_per_m": 2.8, "outer_atoms_move_out_from_slab_middle_A": [{"O": -0.03}, {"O": -0.09}]}, "structure": {"cell": {"a": 16.694, "b": 3.867, "c": 9.293, "beta": 102.14}, "sites": [["Sr", "2a", 0, 0, 0], ["Sr", "4c", 0.1409, 0.0014, 0.5013], ["Ti", "4c", 0.0384, 0.5237, 0.7088], ["Ti", "4c", 0.162, 0.4955, 0.1957], ["Ti", "4c", 0.2068, 0.4926, 0.8715], ["O", "2b", 0, 0.4898, 0.5], ["O", "4c", 0.0356, 0.9899, 0.7093], ["O", "4c", 0.0512, 0.4913, 0.1911], ["O", "4c", 0.1095, 0.4956, 0.9291], ["O", "4c", 0.154, 0.4966, 0.6804], ["O", "4c", 0.1725, 0.9949, 0.1638], ["O", "4c", 0.202, 0.498, 0.3851], ["O", "4c", 0.2356, 0.9942, 0.8964]], "relaxed_in": "r²SCAN", "starting_structure": "a guess, made by putting other elements into another crystal's structure, and relaxing or resizing it with learned potentials", "slab": {"atoms": 72, "thickness_A": 24.5, "surface_cell": {"a": 3.87, "b": 9.29, "gamma": 90.0}}}, "ground_state": {"method": "r²SCAN", "program": "dft", "energy_above_hull_meV_per_atom": 11, "magnetic_order": "none"}, "notes_on_the_results": {"notes": ["Relaxing forms new Ti–O bonds of 1.82 Å in place of severed ones.", "It moves O atoms by up to 1.5 Å, so the values are of a face that has rearranged, and may no longer end as it was cut.", "The cut breaks 16.7 Sr–O (2.82 to 3.07 Å) and 8.3 Ti–O (1.84 to 2.14 Å) bonds per nm², besides 2.8 Sr–O (3.18 Å) contacts, for the two new faces together."]}, "run_times": {"this_property": ["The learned potential PET-OMat, first guess at the structure, which DFT may not use (24 atoms): 14 s on 4 vCPUs (AMD EPYC).", "The learned potential PET-OMat, screening and relaxations of candidate slabs, 6 runs: from 13 s (at most 128 atoms) to 8.7 min (at most 128 atoms, 1 face) on 16 vCPUs, summing to 24 min.", "r²SCAN single point, 22 runs: from 14 s (48 atoms, 8 k-points, cell with vacuum) to 13 min (216 atoms, 24 k-points, cell with vacuum) on 16 vCPUs, summing to 52 min.", "r²SCAN single point (24 atoms, 54 k-points): 35 s on 4 vCPUs (AMD EPYC).", "r²SCAN relaxation in a fixed cell, 6 runs (cell with vacuum): from 41 s (48 atoms, 10 k-points, 10 steps) to 3.3 min (144 atoms, 6 k-points, 9 steps) on 16 vCPUs (AMD EPYC), summing to 11 min.", "r²SCAN single point with band energies, 3 runs (cell with vacuum): from 1.7 min (72 atoms, 18 k-points, bands at 26 k-points) to 4.2 min (144 atoms, 9 k-points, bands at 20 k-points) on 16 vCPUs (AMD EPYC), summing to 9.6 min.", "r²SCAN single point with band energies, 2 runs (24 atoms, 36 k-points, bands at 1 k-point): 19 to 21 s each on 4 vCPUs (AMD EPYC).", "HSE06 single point with band energies (24 atoms, 36 k-points, bands at 2 k-points): 38 s on 16 vCPUs (AMD EPYC).", "HSE06 single point, 3 runs (cell with vacuum): from 2.2 min (48 atoms, 8 k-points) to 3.2 min (96 atoms, 4 k-points) on 16 vCPUs, summing to 8.6 min.", "Together these used 28 vCPU-hours.", "These runs were for 5 cuts of its faces together."]}}